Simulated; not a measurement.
{"film": "amorphous In–Ga–Zn oxide (In:Ga:Zn = 1:1:2)", "defect": "an oxygen vacancy", "method": "Plane-wave PAW DFT in VASP 6.6.1, with the potentials In_d, Ga_d_GW, Zn, O and H, at 450 eV, in a periodic amorphous cell of about 72 metal atoms, made self-consistent at the one k-point (¼, ¼, ¼). Each run begins with a rough one in PBEsol, which in a charged cell gives a BRMIX warning, as it starts from neutral atoms. Every run is a single point at a structure that r²SCAN relaxed in our DFT code, in a cell that a learned potential had quenched. A defect's structure is a minimum from a search about one site. It needn't be the lowest there, nor its charge the stable one. The cell has one defect for about 100 O, and a uniform background cancels any charge. Its O are matched to the perfect film's by the least movement, which also names any vacant site, and a distance from the defect is from the nearest of that site and its H. r²SCAN and LAK are meta-GGAs, and HSE06 is a screened hybrid. A hyperfine coupling, as ESR or ENDOR sees it, is between the cell's one unpaired electron and a nucleus, with the atoms at rest, scalar relativity and no spin–orbit coupling. It has an isotropic (Fermi contact) part and a dipolar one, and its principal values include both. The core's polarisation is included for O, and left out for the metals. The nuclear g-factors are 5.586 for ¹H, −0.758 for ¹⁷O, 1.231 for ¹¹⁵In, 1.344 for ⁶⁹Ga and 0.350 for ⁶⁷Zn, from PySCF's table. An atom's spin is that within its own sphere, so the atoms' spins add up to less than one, and H's small sphere holds only about 37% of a neutral H atom's. The spread is the share of the atoms over which the spin lies, by the participation ratio of their spins' sizes. The pattern's standard deviation is that in field of all the ESR lines together, resolved splittings included, from the couplings of all the cell's In, Ga and H, taken as those isotopes, over all directions, at a g of 2 and in a much greater field. It isn't one line's width, and where one nucleus gives most of it, ESR may see separate lines. In, Ga and Zn count as bonded to O within 2.65, 2.35 and 2.5 Å, and to H within 2.45, 2.2 and 2.25, and H to O within 1.3.", "film's_making": "The film is modelled by 8 cubic, periodic and stoichiometric cells of 162 atoms, with no surface and no hydrogen of their own. A learned potential cooled each from a melt, at 30 K/ps from 1,900 to 700 K, at no pressure. Most compositions were cooled more slowly, but those like this one then tend to crystallise. r²SCAN relaxed the cells to zero pressure, though a cube keeps a shear stress of about 1 GPa, and aged them: it put a vacancy (neutral, and +2) or a proton at each O, or a hydride beside each metal atom, relaxed, undid that and relaxed again, and kept any form that was over 0.04 eV lower with no O–O or metal–metal bond. A wider search can still find lower ones. A sputtered or ALD film isn't made so, and its structure may differ.", "known_errors": "Such a form is almost never the stable one, and many sites have none. Of about 2,100, 99% lay over the mean of the two neighbouring charges in HSE06, and a neutral H atom by 1.7 to 3.2 eV. In eight small radicals in r²SCAN, each element's largest principal values were on average within 3% of those of PySCF with all electrons. In another, whose spin lies in a p orbital of O, r²SCAN's isotropic part there was 50% too large, and HSE06's 4%. At a Zn with spin in its d shell, the core's term that is left out can exceed the isotropic coupling. In six defects' cells in r²SCAN, four k-points moved the largest isotropic coupling by at most 3%, though in three the gap closed, so a larger cell, which wasn't tried, might not hold the electron so. LAK's and HSE06's values are at r²SCAN's structure, and would differ at their own. No second code has repeated a film.", "lab_check": "Against the largest principal values at ten nuclei, of interstitial Zn in ZnSe, H in CaF₂, muonium in MgO and the radicals ZnH, GaO and InO, HSE06's median miss was 5%, with eight within 30%, which passes our bars of 15% and three quarters. r²SCAN's was 5%, and LAK's 6%. But the only Ga and In among them, in GaO and InO, were 46 and 68% too small in HSE06, 30 and 44% in r²SCAN, and 10 and 12% in LAK. We found no measured coupling of a vacancy, or in a film.", "series": "Hyperfine couplings: oxygen vacancies in amorphous In–Ga–Zn oxide (In:Ga:Zn = 1:1:2)", "cell": {"name": "cell 4, site 136, from a later search", "atoms_with_no_defect": "In18 Ga18 Zn36 O90", "side_Å": 12.73, "film's_density_g/cm³": 5.67}, "charge": "+1", "metals_about_the_vacant_site_in_the_perfect_film": "InGaZn2", "electrons": "one more than O²⁻, OH⁻, H⁻ and H₂ need", "spin's_spread": {"r²SCAN": 0.035, "LAK": 0.035, "HSE06": 0.028}, "atom_with_the_most_spin_in_its_sphere": {"r²SCAN": "In 9", "LAK": "In 9", "HSE06": "In 9"}, "nuclei,_which_are_any_H_and_the_atoms_with_the_most_spin_or_contact_density": [{"nucleus": "¹¹⁵In of atom 9", "neighbours": "O at 2.06, 2.09 and 2.09 Å; nearest metal Zn at 3.05 Å", "from_the_defect_Å": 1.82, "in_the_perfect_film": "O at 2.03, 2.03, 2.04 and 2.09 Å; nearest metal Zn at 3.16 Å", "moved_from_there_Å": 0.3, "spin_in_s,_p_and_d": {"r²SCAN": "0.146 0.109 -0.003", "LAK": "0.154 0.113 -0.007", "HSE06": "0.171 0.109 0.001"}, "isotropic_coupling_MHz": {"r²SCAN": 4546, "LAK": 4709, "HSE06": 4816}, "principal_values_MHz": {"r²SCAN": [4438, 4439, 4761], "LAK": [4596, 4598, 4934], "HSE06": [4699, 4702, 5046]}}, {"nucleus": "¹⁷O of atom 105", "neighbours_(and_how_many_O_each_metal_has)": "Ga at 1.87 Å (4 O), Zn at 1.93 Å (4 O), In at 2.06 Å (3 O)", "from_the_defect_Å": 3.46, "in_the_perfect_film": "Ga at 1.89 Å (4 O), Zn at 1.98 Å (4 O), In at 2.03 Å (4 O)", "moved_from_there_Å": 0.03, "spin_in_s,_p_and_d": {"r²SCAN": "0.004 0.060 0.000", "LAK": "0.004 0.061 0.000", "HSE06": "0.004 0.061 0.000"}, "isotropic_coupling_MHz": {"r²SCAN": -32.3, "LAK": -35.5, "HSE06": -34.8}, "principal_values_MHz": {"r²SCAN": [-20.2, -20.4, -56.5], "LAK": [-24.1, -24.5, -58.0], "HSE06": [-22.2, -22.5, -59.6]}}, {"nucleus": "¹⁷O of atom 113", "neighbours_(and_how_many_O_each_metal_has)": "Zn at 1.86 Å (3 O), Ga at 1.87 Å (4 O), In at 2.27 Å (6 O)", "from_the_defect_Å": 3.2, "in_the_perfect_film": "Ga at 1.84 Å (4 O), Zn at 1.91 Å (4 O), In at 2.25 Å (6 O)", "moved_from_there_Å": 0.1, "spin_in_s,_p_and_d": {"r²SCAN": "0.002 0.057 0.000", "LAK": "0.002 0.058 0.000", "HSE06": "0.002 0.053 0.000"}, "isotropic_coupling_MHz": {"r²SCAN": -15.5, "HSE06": -13.8}, "principal_values_MHz": {"r²SCAN": [-4.1, -4.3, -38.0], "LAK": [-7.6, -8.0, -39.7], "HSE06": [-3.2, -3.3, -35.0]}}, {"nucleus": "⁶⁷Zn of atom 46", "neighbours": "O at 1.85, 1.86 and 2.02 Å; nearest metal In at 3.05 Å", "from_the_defect_Å": 2.39, "in_the_perfect_film": "O at 1.87, 1.91, 2.03 and 2.08 Å; nearest metal In at 3.05 Å", "moved_from_there_Å": 0.36, "spin_in_s,_p_and_d": {"r²SCAN": "-0.001 0.014 0.022", "LAK": "-0.003 0.013 0.024", "HSE06": "0.000 0.015 0.018"}, "isotropic_coupling_MHz": {"r²SCAN": -6.4, "LAK": -14.3, "HSE06": -2.3}, "principal_values_MHz": {"r²SCAN": [1.6, -6.8, -13.9], "LAK": [-5.7, -14.9, -22.2], "HSE06": [-3.4, 5.7, -9.1]}}, {"nucleus": "⁶⁹Ga of atom 33", "neighbours": "O at 1.85, 1.85, 1.88 and 1.89 Å; nearest metal Ga at 2.74 Å", "from_the_defect_Å": 5.07, "in_the_perfect_film": "O at 1.81, 1.84, 1.89 and 1.89 Å; nearest metal Ga at 2.76 Å", "moved_from_there_Å": 0.07, "spin_in_s,_p_and_d": {"r²SCAN": "0.003 0.004 0.001", "LAK": "0.002 0.004 0.001", "HSE06": "0.003 0.004 0.001"}, "isotropic_coupling_MHz": {"r²SCAN": 47.8, "LAK": 43.2, "HSE06": 45.5}, "principal_values_MHz": {"r²SCAN": [44.1, 44.5, 54.7], "LAK": [39.3, 39.8, 50.4], "HSE06": [41.8, 42.2, 52.6]}}, {"nucleus": "⁶⁷Zn of atom 50", "neighbours": "O at 1.90, 1.92, 2.00 and 2.06 Å; nearest metal Zn at 2.76 Å", "from_the_defect_Å": 4.83, "in_the_perfect_film": "O at 1.90, 1.91, 1.97 and 2.03 Å; nearest metal Zn at 2.73 Å", "moved_from_there_Å": 0.15, "spin_in_s,_p_and_d": {"r²SCAN": "0.002 0.002 0.002", "LAK": "0.002 0.002 0.002", "HSE06": "0.002 0.002 0.001"}, "isotropic_coupling_MHz": {"r²SCAN": 6.9, "LAK": 6.8, "HSE06": 6.4}, "principal_values_MHz": {"r²SCAN": [6.3, 6.4, 8.1], "LAK": [6.1, 6.3, 8.0], "HSE06": [5.9, 6.0, 7.3]}}], "ESR_pattern's_standard_deviation_mT": {"whole": {"r²SCAN": 466.7, "LAK": 483.5, "HSE06": 494.4}, "without_the_nucleus_that_adds_most": {"r²SCAN": 3.0, "LAK": 3.0, "HSE06": 2.7}}, "run_times": ["r²SCAN single point with spin, and hyperfine couplings, in VASP (161 atoms): 2,596 s on 16 vCPUs (AMD EPYC).", "LAK single point with spin, and hyperfine couplings, in VASP (161 atoms): 2,136 s on 16 vCPUs (AMD EPYC).", "HSE06 single point with spin, and hyperfine couplings, in VASP (161 atoms): 3,728 s on 32 vCPUs (AMD EPYC)."]}